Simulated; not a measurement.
{"formula": "MnRu5Ga4", "space_group": "P4/mmm", "property": "magnetic moments under pressure", "method": {"name": "r²SCAN, from cells of slightly less and more volume with the shape and atoms relaxed, at 0 K", "program": "dft", "known_error": "In our tests of r²SCAN on three strongly magnetic metals, the net moment's fall with pressure was within 12% of the measured one in two of them, but three times too small in YFe₂, and in 29 crystals whose d ln m/d ln V was 1 or more, another meta-GGA found no magnetic order in half, and typically differed by a factor of two in the rest."}, "notes": ["The remaining notes are on the crystal's structure and ground state.", "r²SCAN can give a metal moments that are too large, or that the real one lacks, and can choose the wrong order."], "caution": "The crystal's structure or ground state is in some doubt; see the notes after the results.", "values": {"log_moment_slope_with_log_volume": 1.88, "hydrostatic_bulk_modulus_GPa": 221}, "structure": {"cell": {"a": 2.998, "c": 14.951}, "sites": [["Mn", "1a", 0, 0, 0], ["Ru", "1d", 0.5, 0.5, 0.5], ["Ru", "2h", 0.5, 0.5, 0.0986], ["Ru", "2h", 0.5, 0.5, 0.2983], ["Ga", "2g", 0, 0, 0.2004], ["Ga", "2g", 0, 0, 0.3997]], "relaxed_in": "r²SCAN", "starting_structure": "a calculated one from the Alexandria database"}, "ground_state": {"method": "r²SCAN", "program": "dft", "energy_above_hull_meV_per_atom": 30, "magnetic_order": "antiferromagnetic", "kind_of_order_is_decided_in_this_method": false}, "notes_on_the_results": {"notes": ["With 2% less and more volume (steps of 0.02 in ln V), and the shape and atoms relaxed, in the same magnetic order, the pressure changes by +4.64 and −4.20 GPa, which is a bulk modulus of 221 GPa. Each 1% of volume changes a by 0.33% and c by 0.34%.", "The integral of the spin density's size, which is 0.46 μB per atom, changes by −3.72% when squeezed and by +3.79% when stretched, so d ln m/d ln V is 1.88.", "The remaining notes are on the crystal's structure and ground state.", "The magnetic order is undecided, since the lowest states are too close to rank with confidence."]}, "run_times": {"this_property": ["r²SCAN relaxation in a fixed cell, 5 runs (20 atoms, 324 k-points, spin-polarised): from 32 s (1 step) to 1.8 min (3 steps) on 16 vCPUs, summing to 5.2 min."]}}